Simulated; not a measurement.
{"formula": "Sr2ZnRhO6", "space_group": "I4/m", "property": "band gap", "method": {"name": "HSE06, without phonons or spin–orbit coupling", "program": "dft", "known_error": "In our one test on a magnet of a 4d or 5d metal HSE06's gap was about 2 eV wider than the measured one, and in 44 magnetic insulators of 3d metals it missed by 0.7 eV on average."}, "notes": ["Whether the gap is direct is judged in the zone of the magnetic cell, which is twice as large as the crystal's primitive cell and folds its bands.", "The remaining notes are on the crystal's structure and ground state.", "r²SCAN can choose the wrong magnetic order, or give one to a crystal that really has none."], "caution": "Some of these results are doubtful; see the notes after them.", "structure": {"cell": {"a": 5.521, "c": 8.014}, "sites": [["Sr", "4d", 0, 0.5, 0.25], ["Zn", "2a", 0, 0, 0], ["Rh", "2b", 0, 0, 0.5], ["O", "4e", 0, 0, 0.2591], ["O", "8h", 0.2153, 0.2998, 0]], "relaxed_in": "r²SCAN", "starting_structure": "a calculated one from the Open Quantum Materials Database"}, "values": {"band_gap_eV": 1.27, "gap_type": "direct", "least_direct_gap_eV": 1.27}, "ground_state": {"method": "r²SCAN", "program": "dft", "energy_above_hull_meV_per_atom": 0, "band_gap_eV": 0.47, "magnetic_order": "antiferromagnetic"}, "notes_on_the_results": {"notes": ["HSE06 can hold up moments and open a false gap in a compound of a 4d or 5d metal that is really a metal, as many ruthenates and molybdates are.", "The remaining notes are on the crystal's structure and ground state.", "The ground state leaves out spin–orbit coupling, which is strong on Rh, and can change or remove the moments, and with them the order and any gap."]}, "run_times": {"this_property": ["HSE06 single point with band energies (20 atoms, 32 k-points, bands at 1 k-point, spin-polarised): 29 s on 16 vCPUs (AMD EPYC)."]}}